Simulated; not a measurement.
{"formula": "Au2Al", "space_group": "Pnma", "property": "Raman spectrum", "method": {"name": "harmonic modes at Γ, from force constants by perturbation theory in r²SCAN", "program": "The DFT code, with our own scripts for the modes and their symmetries", "known_error": "In our tests on 8 metals, half of 23 measured Raman lines were met within 2.1%, but three were 13 to 15% off."}, "notes": ["The lines' areas aren't calculated.", "The k-points can move a metal's low modes far: in our tests a denser mesh raised one by half in one metal, and made a large imaginary one real in another.", "The values leave out spin–orbit coupling."], "caution": "Some of these results are doubtful; see the notes after them.", "structure": {"cell": {"a": 6.801, "b": 3.245, "c": 8.959}, "sites": [["Au", "4c", 0.0851, 0.25, 0.1153], ["Au", "4c", 0.1491, 0.25, 0.4231], ["Al", "4c", 0.1333, 0.25, 0.7222]], "relaxed_in": "r²SCAN", "starting_structure": "a calculated one from the Materials Project"}, "values": {"lines_allowed_by_symmetry": 18, "strongest_line_cm-1": null, "strongest_line_percent_of_area": null, "strongest_line_efficiency_1e-9_per_cm_per_sr": null, "total_efficiency_1e-9_per_cm_per_sr": null, "lines": [{"frequency_cm-1": 45, "symmetry": "Ag", "kinetic_energy_and_motion": "Au 96%"}, {"frequency_cm-1": 50, "symmetry": "B1g", "kinetic_energy_and_motion": "Au 97%"}, {"frequency_cm-1": 57, "symmetry": "B3g", "kinetic_energy_and_motion": "Au 100%"}, {"frequency_cm-1": 65, "symmetry": "B1g", "kinetic_energy_and_motion": "Au 94%"}, {"frequency_cm-1": 70, "symmetry": "Ag", "kinetic_energy_and_motion": "Au 96%"}, {"frequency_cm-1": 74, "symmetry": "B2g", "kinetic_energy_and_motion": "Au 99%"}, {"frequency_cm-1": 77, "symmetry": "B3g", "kinetic_energy_and_motion": "Au 100%"}, {"frequency_cm-1": 92, "symmetry": "Ag", "kinetic_energy_and_motion": "Au 85%"}, {"frequency_cm-1": 92, "symmetry": "B2g", "kinetic_energy_and_motion": "Au 100%"}, {"frequency_cm-1": 102, "symmetry": "B2g", "kinetic_energy_and_motion": "Au 99%"}, {"frequency_cm-1": 137, "symmetry": "B2g", "kinetic_energy_and_motion": "Au 96%"}, {"frequency_cm-1": 150, "symmetry": "Ag", "kinetic_energy_and_motion": "Au 97%"}, {"frequency_cm-1": 180, "symmetry": "Ag", "kinetic_energy_and_motion": "Al 83%, Au 17%"}, {"frequency_cm-1": 188, "symmetry": "B3g", "kinetic_energy_and_motion": "Al 100%"}, {"frequency_cm-1": 195, "symmetry": "B1g", "kinetic_energy_and_motion": "Al 91%"}, {"frequency_cm-1": 236, "symmetry": "B2g", "kinetic_energy_and_motion": "Al 98%"}, {"frequency_cm-1": 257, "symmetry": "Ag", "kinetic_energy_and_motion": "Al 91%"}, {"frequency_cm-1": 310, "symmetry": "B2g", "kinetic_energy_and_motion": "Al 96%"}], "optical_modes_by_where_symmetry_allows_them": {"Raman": "6Ag + 3B1g + 6B2g + 3B3g", "infrared": "5B1u + 2B2u + 5B3u", "neither Raman nor infrared": "3Au"}}, "ground_state": {"method": "r²SCAN", "program": "dft", "energy_above_hull_meV_per_atom": 5, "magnetic_order": "none"}, "notes_on_the_results": {"notes": ["In r²SCAN the crystal has no gap, so any laser would be in resonance.", "A separate calculation of its harmonic spectrum, by frozen waves, found no imaginary mode at its own wavevectors."]}, "run_times": {"this_property": ["r²SCAN DFPT Γ-point phonons with their ground state (12 atoms, 440 k-points): 27 min on 16 vCPUs (Intel Xeon)."]}}